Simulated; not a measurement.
{"formula": "Rh3Pb2Se2", "space_group": "R-3m", "property": "orbital make-up of the electronic states", "method": {"name": "r²SCAN, with Löwdin's projections of the states", "program": "our DFT code", "known_error": "In our tests on 61 crystals, our DFT code and VASP agreed within 0.05 eV on a centre and 1 point on a share nine times in ten, but another choice of orbitals often changes a share by 10 to 60% of itself, and typically moves a centre by 0.1 eV, or by 0.3 for an early metal's d and 0.7 for a metal's p."}, "notes": ["Our DFT code projects the states on free atoms' orbitals, made orthogonal by Löwdin's method, and our own script averages over energy, so counts and shares are approximate.", "A shell's centre is the mean energy of the middle 80% of its filled states, over all its element's atoms, and its marks are the means around their 10% and 90% points. Its count includes its share of the bonds, so a formally empty shell has one too.", "Energies are from the Fermi level, and states are counted down to −12 eV, or −17 for Pb 6s, Pb 6p and Se 4p. A shell may have gaps between its marks, so its centre is a mean and needn't be a level. Weight in a distant band can pull a mark far out, and the centre too.", "Densities of states are of both spins, and are converged to about 5%, except beside narrow peaks and in dips. Those at the Fermi level are averaged over about 0.1 eV, so beside a steep edge they take in its tail.", "The rest of the states lies in shells that aren't named, such as most elements' outer s, or in no orbital, as between the atoms. Most metals' empty p shells aren't projected on, so their neighbours' counts and shares take in part of that weight.", "These states are calculated without spin–orbit coupling, which would split Pb 6p and Se 4p."], "structure": {"cell": {"a": 5.766, "c": 14.632}, "sites": [["Rh", "9d", 0.5, 0, 0.5], ["Pb", "3a", 0, 0, 0], ["Pb", "3b", 0, 0, 0.5], ["Se", "6c", 0, 0, 0.2872]], "relaxed_in": "r²SCAN", "starting_structure": "a calculated one from the Materials Project"}, "values": {"filled_shells": {"Rh 4d": {"electrons_per_atom": 8.3, "centre_eV": -2.49, "lower_mark_eV": -4.9, "upper_mark_eV": -0.9}, "Pb 6s": {"electrons_per_atom": 1.7, "centre_eV": -8.62, "lower_mark_eV": -9.6, "upper_mark_eV": -2.6}, "Pb 6p": {"electrons_per_atom": 2.1, "centre_eV": -3.54, "lower_mark_eV": -7.5, "upper_mark_eV": -1.2}, "Se 4p": {"electrons_per_atom": 4.3, "centre_eV": -4.1, "lower_mark_eV": -6.4, "upper_mark_eV": -1.1}}, "states_at_the_fermi_level_per_eV_per_atom": 0.41, "mean_states_per_eV_per_atom_in_ranges_from_the_fermi_level": {"−1.5 to 0 eV": 1.0, "−0.3 to 0 eV": 0.4, "0 to 0.3 eV": 0.53, "0 to 1.5 eV": 0.41}, "shares_at_the_fermi_level_percent": {"Rh 4d": 61, "Se 4p": 17, "Pb 6s": 11, "Pb 6p": 7, "the rest": 5}, "states_at_the_fermi_level_per_eV_per_atom_of_its_element": {"Rh 4d": 0.59, "Pb 6s": 0.15, "Pb 6p": 0.1, "Se 4p": 0.24}}, "ground_state": {"method": "r²SCAN", "program": "our DFT code", "energy_above_hull_meV_per_atom": 0, "magnetic_order": "none"}, "notes_on_the_results": {"notes": ["Within 1.5 eV of the Fermi level the density of states, per eV and atom and averaged over about 0.1 eV, is highest (2.30) at −1.40 eV. It stays above half of that from −1.53 to −0.88 eV, which reaches beyond those 1.5 eV. Within 1.5 eV of the Fermi level it is lowest (0.22) at −0.45 eV."]}, "run_times": {"this_property": ["Our DFT code, r²SCAN single point with density of states (7 atoms, 8×8×8 k-mesh, 14×14×14 k-mesh for the density of states): 18 s on 16 vCPUs (AMD EPYC)."]}}